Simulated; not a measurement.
{"formula": "IrAg2Ga8", "space_group": "C2/m", "property": "Mössbauer parameters", "of": {"nucleus": "193Ir"}, "method": {"name": "r²SCAN", "program": "dft", "known_error": "These runs use's own PAW data, which differ from the ground state's."}, "notes": ["Spin–orbit coupling is left out, which can move the gradients at and beside Ir. In our tests it moved some heavy elements' by next to nothing, and Bi's in Bi₂Se₃ by over half."], "values": {"sites": {"Ir": {"isomer_shift_mm_per_s": 0.14, "quadrupole_splitting_mm_per_s": -1.51, "Vzz_1e21_V_per_m2": -9.61, "asymmetry": 0.31, "Vzz_axis": "along b"}}}, "structure": {"cell": {"a": 17.232, "b": 4.267, "c": 5.324, "beta": 95.64}, "sites": [["Ir", "2a", 0, 0, 0], ["Ag", "4i", 0.3141, 0, 0.4454], ["Ga", "4i", 0.1117, 0, 0.3308], ["Ga", "4i", 0.1298, 0, 0.8187], ["Ga", "4i", 0.2905, 0, 0.9232], ["Ga", "4i", 0.4931, 0, 0.2609]], "relaxed_in": "r²SCAN", "starting_structure": "a calculated one from the Alexandria database"}, "ground_state": {"method": "r²SCAN", "program": "dft", "energy_above_hull_meV_per_atom": 64, "magnetic_order": "none"}, "notes_on_the_results": {"notes": ["The parameters are for atoms at rest. Velocities are for the γ ray of 73 keV. The splitting has the sign of eQVzz, for the ground level's tabulated quadrupole moment Q of +751 mb (Stone, IAEA, INDC(NDS)-0833, 2021).", "At Ir, a coarser mesh of k-points changes the quadrupole splitting by 0.09 mm/s.", "By Löwdin's projections in the DFT code, Ir's d orbitals hold 8.13 electrons, and dxy + dx²−y² − (dxz + dyz)/2 − dz² is −0.08, with z along the axis of Vzz. These counts move charge from anions to cations, so they compare only between sites with like neighbours, and to about 0.03 electron. A positive imbalance makes Vzz more positive, but uneven p orbitals, which aren't counted, often outweigh it.", "The isomer shift is against Ir metal, from the density at the nucleus by a straight line that is fitted to the measured shifts of 7 sites. So few sites make the known error itself unsure, and five of them are complex ions, which we calculated in salts of our own choice."]}, "run_times": {"this_property": ["r²SCAN single point with electric field gradients (11 atoms, 1,050 k-points): 26 s on 16 vCPUs (Intel Xeon).", "r²SCAN single point with electric field gradients on a coarser k-mesh as a check (11 atoms, 480 k-points): 93 s on 4 vCPUs (Intel Xeon).", "r²SCAN single point (11 atoms, 480 k-points): 31 s on 16 vCPUs (Intel Xeon).", "Together these used 21 vCPU-minutes."]}}